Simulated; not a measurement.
{"formula": "Co5Ir3", "space_group": "Cmmm", "property": "orbital make-up of the electronic states", "method": {"name": "r²SCAN, with Löwdin's projections of the states", "program": "our DFT code", "known_error": "In our tests on 61 crystals, our DFT code and VASP agreed within 0.05 eV on a centre and 1 point on a share nine times in ten, but another choice of orbitals often changes a share by 10 to 60% of itself, and typically moves a centre by 0.1 eV, or by 0.3 for an early metal's d and 0.7 for a metal's p."}, "notes": ["Our DFT code projects the states on free atoms' orbitals, made orthogonal by Löwdin's method, and our own script averages over energy, so counts and shares are approximate.", "A shell's centre is the mean energy of the middle 80% of its filled states, over all its element's atoms, and its marks are the means around their 10% and 90% points. Its count includes its share of the bonds, so a formally empty shell has one too.", "Energies are from the Fermi level, and states are counted down to −12 eV. A shell may have gaps between its marks, so its centre is a mean and needn't be a level. Weight in a distant band can pull a mark far out, and the centre too.", "Densities of states are of both spins, and are converged to about 5%, except beside narrow peaks and in dips. Those at the Fermi level are averaged over about 0.1 eV, so beside a steep edge they take in its tail.", "The rest of the states lies in shells that aren't named, such as most elements' outer s, or in no orbital, as between the atoms. Most metals' empty p shells aren't projected on, so their neighbours' counts and shares take in part of that weight.", "These states are calculated without spin–orbit coupling, which would split Ir 5d.", "The remaining notes are on the crystal's structure and ground state.", "r²SCAN puts the magnetic metals Cr, Fe and Co too low in energy beside many of their compounds, so one that has been made can seem unstable, most of all where that element is among its competing phases.", "The magnetic orders were compared without spin–orbit coupling, which is strong on Ir, and can change which is lowest.", "r²SCAN can give a metal moments that are too large, or that the real one lacks, and can choose the wrong order."], "caution": "The crystal's structure or ground state is in some doubt; see the notes after the results.", "values": {"filled_shells": {"Co 3d": {"electrons_per_atom": 7.6, "centre_eV": -2.99, "lower_mark_eV": -5.3, "upper_mark_eV": -0.8}, "Ir 5d": {"electrons_per_atom": 8.1, "centre_eV": -3.44, "lower_mark_eV": -6.0, "upper_mark_eV": -0.7}}, "states_at_the_fermi_level_per_eV_per_atom": 0.82, "mean_states_per_eV_per_atom_in_ranges_from_the_fermi_level": {"−1.5 to 0 eV": 1.17, "−0.3 to 0 eV": 0.99, "0 to 0.3 eV": 0.91, "0 to 1.5 eV": 1.06}, "shares_at_the_fermi_level_percent": {"Co 3d": 60, "Ir 5d": 31, "the rest": 10}, "states_at_the_fermi_level_per_eV_per_atom_of_its_element": {"Co 3d": 0.79, "Ir 5d": 0.67}}, "structure": {"cell": {"a": 7.272, "b": 7.444, "c": 3.697}, "sites": [["Co", "2a", 0, 0, 0], ["Co", "4e", 0.25, 0.25, 0], ["Co", "4h", 0.2478, 0, 0.5], ["Ir", "2b", 0.5, 0, 0], ["Ir", "4j", 0, 0.2409, 0.5]], "relaxed_in": "r²SCAN", "starting_structure": "a calculated one from the Alexandria database"}, "ground_state": {"method": "r²SCAN", "program": "our DFT code", "energy_above_hull_meV_per_atom": 61, "magnetic_order": "ferromagnetic"}, "notes_on_the_results": {"notes": ["Within 1.5 eV of the Fermi level the density of states, per eV and atom and averaged over about 0.1 eV, is highest (1.41) at −1.20 eV. Within 1.5 eV of the Fermi level it is lowest (0.82) at +0.05 eV.", "The remaining notes are on the crystal's structure and ground state.", "Another structure of this formula, one from Alexandria in space group C2/c, lies 27 meV per atom below the crystal."]}, "run_times": {"this_property": ["Our DFT code, r²SCAN single point with density of states (8 atoms, 490 k-points, 3,042-point k-mesh for the density of states, spin-polarised): 61 s on 16 vCPUs (AMD EPYC)."]}}